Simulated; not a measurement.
{"formula": "C14H10O2", "space_group": "P-1", "property": "band gap", "method": {"name": "HSE06, without phonons or spin–orbit coupling, but for the values that name the coupling", "program": "dft", "known_error": ""}, "notes": ["Coordinates of k are in the reciprocal axes of the conventional cell."], "caution": "The crystal's structure or ground state is in some doubt; see the notes after the results.", "structure": {"cell": {"a": 7.22, "b": 8.796, "c": 9.162, "alpha": 68.99, "beta": 84.75, "gamma": 61.31}, "sites": [["C", "2i", 0.1917, 0.3566, 0.2246], ["C", "2i", 0.2229, 0.1788, 0.3482], ["C", "2i", 0.2315, 0.2585, 0.5949], ["C", "2i", 0.2322, 0.1484, 0.5071], ["C", "2i", 0.2431, 0.0323, 0.3052], ["C", "2i", 0.2453, 0.1387, 0.7743], ["C", "2i", 0.253, 0.9793, 0.6186], ["C", "2i", 0.258, -0.0332, 0.7766], ["C", "2i", 0.2642, 0.867, 0.4137], ["C", "2i", 0.268, 0.8357, 0.5762], ["C", "2i", 0.2731, 0.8097, 0.8974], ["C", "2i", 0.2833, 0.6765, 0.7001], ["C", "2i", 0.2839, 0.6667, 0.8541], ["C", "2i", 0.28, 0.7897, 0.0659], ["H", "2i", 0.0417, 0.4731, 0.2317], ["H", "2i", 0.148, 0.91, 0.0848], ["H", "2i", 0.1912, 0.3497, 0.1081], ["H", "2i", 0.2733, 0.6651, 0.1417], ["H", "2i", 0.2398, 0.055, 0.1808], ["H", "2i", 0.2789, 0.7585, 0.3756], ["H", "2i", 0.2911, 0.5628, 0.6736], ["H", "2i", 0.294, 0.5436, 0.9467], ["H", "2i", 0.3176, 0.3858, 0.241], ["H", "2i", 0.4257, 0.7823, 0.1016], ["O", "2i", 0.2269, 0.4079, 0.5502], ["O", "2i", 0.244, 0.19, 0.8814]], "relaxed_in": "r²SCAN+rVV10", "starting_structure": "a measured one from the Crystallography Open Database"}, "values": {"band_gap_eV": 2.83, "gap_type": "indirect", "valence_top_at": "zone-boundary point k = (0.5, 0.5, 0)", "conduction_bottom_at": "zone-boundary point k = (0.5, 0, −0.5)", "least_direct_gap_eV": 2.9, "least_direct_gap_at": "zone-boundary point k = (0.5, 0, −0.5)", "band_gap_with_spin_orbit_eV": 2.83}, "ground_state": {"method": "r²SCAN+rVV10", "program": "dft", "energy_above_hull_meV_per_atom": 193, "band_gap_eV": 1.94, "magnetic_order": "none"}, "notes_on_the_results": {"notes": ["Spin–orbit coupling doesn't change the gap in r²SCAN on this structure, and so is taken not to change HSE06's.", "The remaining notes are on the crystal's structure and ground state.", "The crystal's relaxation moved far from the starting structure.", "Its volume ends 10% smaller and its cell's c ends 7% shorter than in the measured structure from which it began. The calculation leaves out thermal and zero-point expansion."]}, "run_times": {"this_property": ["HSE06 single point with band energies (52 atoms, 24 k-points, bands at 6 k-points): 37 s on 32 vCPUs (Intel Xeon).", "r²SCAN single point, 2 runs (52 atoms): 17 s (24 k-points) and 39 s (100 k-points) on 16 vCPUs (Intel Xeon).", "r²SCAN single point with band energies, 3 runs (52 atoms, 24 k-points): from 17 s (bands at 74 k-points) to 28 s (bands at 108 k-points) on 16 vCPUs (Intel Xeon), summing to 64 s.", "r²SCAN+SOC single point with band energies (52 atoms, 24 k-points, with a search for the band edges over many further k-points): 25 s on 16 vCPUs (Intel Xeon).", "Together these used 58 vCPU-minutes.", "Of these, the runs added for a study of the band edges with spin–orbit coupling (methods run: r²SCAN, r²SCAN+SOC) used 39 vCPU-minutes.", "A calculation may also rest on runs that weren't added for it."]}}